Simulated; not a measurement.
{"formula": "ScGa3N4", "space_group": "Cm", "property": "lattice thermal conductivity", "of": {"temperature_K": 300}, "method": {"name": "the phonons' Boltzmann equation with three-phonon, four-phonon and isotope scattering, and wave-like tunnelling between branches, on forces from r²SCAN", "program": "The DFT code, phono3py 4.13 and FourPhonon 1.3, with our own scripts for the force constants", "known_error": "In our test of r²SCAN near 300 K on 44 crystals that are bonded in three dimensions, it lay typically 13% above single crystals' measured values and 50% above polycrystals', and one in ten was off by a factor of 2."}, "notes": ["The conductivity is the ordered model's. Scattering by disorder is left out, so the disordered alloy's may be several times lower, above all where it mixes unlike masses.", "The conductivity is a mean over directions, for the perfect lattice as it is at 0 K, whether or not that survives to this temperature.", "The force constants were fitted to the forces in 178 randomly displaced supercells, with Born charges found by perturbation theory with r²SCAN.", "The strongest bonds set the cubic forces' share, which says little of a loosely held atom.", "The carriers' medians are weighted by the heat that each mode carries, and that of the free path needn't be the product of the other two. These medians follow whichever modes still carry the heat, so more scattering can raise them.", "Branches are counted from the lowest at each wavevector.", "The phonons' mesh has 1,350 wavevectors, and a listed mode's share of the heat is that of all its equivalent wavevectors together. The modes nearest Γ also stand for the longer waves that the mesh misses, so their shares, and those of the lowest frequencies, depend on the mesh.", "The grains' walls are taken to scatter every phonon.", "Wavevectors q are in the reciprocal axes of the conventional cell.", "The remaining notes are on the crystal's structure and ground state.", "The gap in r²SCAN is typically 20 to 30% too narrow, by our tests."], "structure": {"cell": {"a": 11.922, "b": 3.263, "c": 5.664, "beta": 118.33}, "sites": [["Sc", "2a", 0, 0, 0], ["Ga", "2a", 0.2433, 0, 0.9038], ["Ga", "2a", 0.4974, 0, 0.4916], ["Ga", "2a", 0.7493, 0, 0.4161], ["N", "2a", 0.057, 0, 0.7067], ["N", "2a", 0.3067, 0, 0.3015], ["N", "2a", 0.5645, 0, 0.242], ["N", "2a", 0.8014, 0, 0.8011]], "relaxed_in": "r²SCAN", "starting_structure": "an ordered model of a disordered alloy, made by putting other elements into a structure from the Materials Project or the Crystallography Open Database and relaxing it with the learned potential PET-OMat"}, "values": {"conductivity_W_per_m_K": 66, "conductivity_by_axis_W_per_m_K": {"a": 61, "b": 82, "c": 58}, "principal_conductivities_W_per_m_K": [54, 62, 82], "isotopically_pure_conductivity_W_per_m_K": 70, "conductivity_in_100_nm_grains_W_per_m_K": 27, "lattice_thermal_diffusivity_mm2_per_s": 27, "isochoric_heat_capacity_MJ_per_m3_K": 2.46, "heat_carriers": {"median_free_path_nm": 160, "median_speed_km_per_s": 3.6, "median_lifetime_ps": 42, "percent_of_heat_capacity_that_carries_half_the_heat": 2.3}, "frequency_below_which_heat_is_carried_cm-1": {"50%": 102, "90%": 195}, "percent_of_heat_by_frequency_cm-1": {"0 to 50": 14, "50 to 75": 19, "75 to 100": 15, "100 to 125": 15, "125 to 150": 10, "150 to 175": 10, "175 to 200": 8, "200 to 225": 4, "over 225": 5}, "percent_of_heat_by_branch": {"1": 23, "2": 27, "3": 24, "4": 5, "5": 4, "6": 5, "7 to 24": 12}, "modes_that_carry_the_most_heat": [{"branch": 3, "at": "q = (0, 1/15, 0)", "equivalent_wavevectors": 2, "frequency_cm-1": 52, "speed_km_per_s": 7.4, "lifetime_ps": 200, "percent_of_heat": 2.1}, {"branch": 3, "at": "q = (1/5, 1/15, 0)", "equivalent_wavevectors": 4, "frequency_cm-1": 67, "speed_km_per_s": 7.0, "lifetime_ps": 110, "percent_of_heat": 1.6}, {"branch": 3, "at": "q = (1/5, 0, −1/9)", "equivalent_wavevectors": 2, "frequency_cm-1": 52, "speed_km_per_s": 7.2, "lifetime_ps": 150, "percent_of_heat": 1.4}, {"branch": 3, "at": "q = (0, 1/15, 1/9)", "equivalent_wavevectors": 4, "frequency_cm-1": 73, "speed_km_per_s": 7.0, "lifetime_ps": 87, "percent_of_heat": 1.3}, {"branch": 3, "at": "q = (0, 0, 1/9)", "equivalent_wavevectors": 2, "frequency_cm-1": 55, "speed_km_per_s": 7.3, "lifetime_ps": 130, "percent_of_heat": 1.3}, {"branch": 3, "at": "q = (1/5, 1/15, −1/9)", "equivalent_wavevectors": 4, "frequency_cm-1": 72, "speed_km_per_s": 7.2, "lifetime_ps": 80, "percent_of_heat": 1.3}, {"branch": 2, "at": "q = (0, 1/15, 1/9)", "equivalent_wavevectors": 4, "frequency_cm-1": 42, "speed_km_per_s": 4.0, "lifetime_ps": 210, "percent_of_heat": 1.1}, {"branch": 3, "at": "q = (1/5, 0, 0)", "equivalent_wavevectors": 2, "frequency_cm-1": 50, "speed_km_per_s": 7.7, "lifetime_ps": 110, "percent_of_heat": 1.0}], "heat_capacity_weighted_anharmonic_linewidth_percent_of_frequency": 0.41, "cubic_forces_at_classical_thermal_displacements_percent_of_harmonic": 15, "four_phonon_percent_of_heat_carrying_phonons_scattering": 3, "tunnelling_percent_of_conductivity": 0}, "ground_state": {"method": "r²SCAN", "program": "dft", "energy_above_hull_meV_per_atom": 135, "magnetic_order": "none"}, "notes_on_the_results": {"notes": ["The direction of the lowest principal value lies 18° from the normal to a and b.", "The conductivity would be 3% higher without four-phonon scattering, and 3% lower in the relaxation-time approximation.", "Our own correction for the longest sound waves, which phono3py's mesh samples poorly, gives 9% of the conductivity.", "A separate calculation of its harmonic spectrum, by frozen waves, found no imaginary mode at its own wavevectors."]}, "run_times": {"this_property": ["Drawing of randomly displaced supercells: 2 s on 4 vCPUs (AMD EPYC).", "r²SCAN single point, 182 runs: from 6 s (24 atoms, 2×2×2 k-mesh) to 21 s (40 atoms, 12 k-points) on 4 vCPUs (AMD EPYC), summing to 36 min.", "r²SCAN DFPT permittivity and Born charges with their ground state (8 atoms, 160 k-points, further k-points of its own for the field's response): 51 s on 4 vCPUs (Intel Xeon 6975P-C).", "phono3py and FourPhonon, phonon Boltzmann transport with three-phonon scattering and randomly sampled four-phonon processes, after a fit of force constants to given forces (8 atoms, 1,350 three-phonon q-points): 8.8 min on 16 vCPUs (AMD EPYC).", "Together these used 4.8 vCPU-hours."]}}